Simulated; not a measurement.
{"formula": "YNiGa2Al4", "space_group": "P4/mmm", "property": "relaxed structure and formation energy", "method": {"name": "r²SCAN", "program": "dft", "known_error": "On alloys and other crystals with few anions or none in our tests, it missed measured formation enthalpies by 0.05 eV per atom and volumes by 1.5% on average. Its competing phases and elements may have used any of our builds. Put on one zero, their energies agreed within 0.13 meV per atom in nine of ten, but about one magnetic run in fifty ended in another state."}, "notes": ["A learned potential took the relaxation's first steps, and DFT finished it. No distortion of lower symmetry was looked for, except any that an order of spins or orbitals brings, so the crystal may be unstable against one.", "The hull is built from a list of measured and predicted phases of these elements, in the same method. Most of those were relaxed by a learned potential and then loosely by DFT, which in a few left the potential's cell as it was.", "In our tests the cohesive energies of 22 transition metals missed by 0.4 eV per atom on average, and a compound carries its elements' errors in proportion.", "The states at the Fermi level are averaged over about 0.1 eV.", "Our list of phases has no other structure of this formula, so none was compared."], "structure": {"cell": {"a": 4.088, "c": 8.211}, "sites": [["Y", "1a", 0, 0, 0], ["Ni", "1b", 0, 0, 0.5], ["Ga", "2h", 0.5, 0.5, 0.1453], ["Al", "4i", 0, 0.5, 0.3375]], "relaxed_in": "r²SCAN", "before_relaxation": {"source": "a guess, made by putting other elements into a known structure and scaling its cell", "space_group": "P4/mmm", "cell": {"a": 4.151, "c": 7.886}, "sites": [["Y", "1a", 0, 0, 0], ["Ni", "1b", 0, 0, 0.5], ["Ga", "2h", 0.5, 0.5, 0.1489], ["Al", "4i", 0, 0.5, 0.3309]]}}, "values": {"formation_energy_eV_per_atom": -0.538, "energy_above_hull_meV_per_atom": 0, "cohesive_energy_eV_per_atom": 4.14, "band_gap_eV": 0.0, "states_at_fermi_level_per_eV_per_atom": 0.18, "unenhanced_sommerfeld_coefficient_mJ_per_K2_per_mol_of_atoms": 0.42, "density_g_per_cm3": 4.78, "volume_Å3_per_atom": 17.16, "magnetic_order": "none", "dimensions_of_bonding": 3, "is_polar": false, "nearest_neighbours_Å": {"Ga–Ga": 2.39, "Ni–Al": 2.44, "Y–Ga": 3.13}, "neighbours": {"Y": "8 Ga at 3.13 Å and 8 Al at 3.44 Å", "Ni": "8 Al at 2.44 Å [cube]", "Ga": "1 Ga at 2.39 Å, 4 Al at 2.58 Å and 4 Y at 3.13 Å", "Al": "2 Ni at 2.44 Å, 2 Ga at 2.58 Å, 5 Al (1 at 2.67 and 4 at 2.89 Å) and 2 Y at 3.44 Å"}, "lowest_mixture_of_other_formulas": [{"formula": "YNi3Al9", "space_group": "R32", "share_of_atoms": 0.325, "formation_energy_eV_per_atom": -0.553, "structure_is_by_analogy": true}, {"formula": "YGa2", "space_group": "P6/mmm", "share_of_atoms": 0.3, "formation_energy_eV_per_atom": -0.773, "structure_is_from": "the Materials Project"}, {"formula": "NiGaAl4", "space_group": "I4_1/amd", "share_of_atoms": 0.3, "formation_energy_eV_per_atom": -0.289, "structure_is_by_analogy": true}, {"formula": "Al", "share_of_atoms": 0.075}], "energy_above_that_mixture_meV_per_atom": -40}, "notes_on_the_results": {"notes": ["The formation energy is relative to hcp Y (ferromagnetic in r²SCAN, unlike the real metal; the moments lower that metal by about 40 meV per Y atom), ferromagnetic fcc Ni, α-Ga and fcc Al.", "No moments survive from a start with parallel spins."]}, "run_times": {"relaxation_and_ground_state": ["The learned potential PET-OMat, first guess at the structure, which DFT may not use (8 atoms): 10 s on 4 vCPUs (AMD EPYC).", "r²SCAN single point, 4 runs (8 atoms): from 6 s (216 k-points, light settings) to 12 s (216 k-points, spin-polarised, light settings) on 4 vCPUs (AMD EPYC), summing to 39 s.", "r²SCAN relaxation (8 atoms, 294 k-points, 5 steps): 13 s on 4 vCPUs (AMD EPYC).", "r²SCAN single point with band energies (8 atoms, 384 k-points, bands at 160 k-points): 11 s on 4 vCPUs (AMD EPYC).", "Together these used 4.9 vCPU-minutes."]}}